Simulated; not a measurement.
{"material": "Tb on 6H-SiC(000-1)", "family": "contacts to silicon carbide", "design": {"semiconductor": "6H-SiC", "face": "(000-1)", "contact": "Tb"}, "name": "Tb on 6H-SiC(000-1)", "semiconductor": "6H-SiC", "semiconductor_face": "(000-1)", "contact": "Tb", "contact_structure": "hcp", "contact_space_group": "P6_3/mmc", "spin": "none, so any magnetic order is left out", "terminating_element": null, "segregated_element": null, "method": "Periodic cells of alternating semiconductor and contact, each with two interfaces and its own orientation of the contact, which takes the strain. The learned potential PET-MAD chose each cell's endings and arrangement. Our DFT code then relaxed all but the semiconductor's middle in r²SCAN (PAW, 480 eV). A barrier joins r²SCAN's Fermi level to the bulk's HSE06 band edges through the electrostatic potential in that middle, with spin–orbit coupling in the valence edge. It is the named face's, and the interface energy is the mean of that face's and the opposite one's. The interface energy is against the bulk semiconductor and the strained contact, whose strain energy is the learned potential's, at the chemical potentials given, and against the pure element for any added atoms. A relaxation has settled once its forces are under 0.12 eV/Å and the next step promises under 0.03 eV, or once they are under 0.35 eV/Å and two steps have gained under 0.03 eV.", "check_against_measurements": {"summary": "This method failed its comparison with measurements on such contacts. Against 8 published barriers of cleanly laid or reacted contacts on bare 6H-SiC, it was 0.39 eV off (root mean square), and 0.18 eV too high on average. Seven more, on oxygen-covered 3C-SiC, were 0.71 eV too low. Over all 15, the difference between two contacts was 0.51 eV off, which is worse than the 0.41 eV of predicting none, and had the right sign in only 12 of 23 pairs that differ by 0.2 eV or more. Most compounds, and interface energies, are unchecked. The calculated gaps are 0.11 to 0.14 eV under the measured ones in Hara's thesis (Kyoto University). So these values are this method's, and aren't known to be a real contact's.", "properties": {}}, "known_limit": "Where our DFT code holds a lanthanide's 4f shell in the core, it uses pslibrary's PAW files with an added f projector. That projector was set by agreement with VASP, so a repeat in VASP isn't wholly independent.", "notes": ["on this polar face the barrier is rough, as the potential's slope in the semiconductor's middle is followed in a straight line to the face", "the 4f electrons of Tb are held in the core, as for a trivalent atom", "every interface is clean and at 0 K; the search lets the outer 3 to 4 Å of each crystal mix, which for a reactive metal can take up most or all of the contact, as that may be only 11 Å thick", "the search is short and can miss the lowest arrangement, and the barriers have no image lowering or band bending", "the k-mesh is shifted to leave out the zone's centre, so states at a band's very edge aren't sampled; a negative barrier means that the Fermi level lies in the band, and its size is rough", "VASP supplied the band edges' small steps from the k-mesh to the true extrema, and the spin–orbit shift", "the learned potential was given Y in place of Tb", "the search could add or remove outer atoms, so the element that meets the contact needn't be the one that usually ends this face"], "caution": "Some of these results are doubtful; see the notes after them.", "electron_barrier_eV": 1.98, "hole_barrier_eV": 0.93, "hse06_band_gap_eV": 2.91, "interface_energy_J_per_m2": 0.15, "values_are": "means over the cells", "cells_without_a_result": 0, "barrier_standard_error_eV": 0.27, "barrier_standard_error_is": "from the 0.27 eV by which such a contact's cells usually scatter", "chemical_potentials_against_the_elements_eV": {"Si": -0.36, "C": -0.36, "Tb": 0.0}, "cells": [{"contact_face": "(0001)", "contact_strains_percent": [-2.7, -2.7], "area_angstrom2": 32.8, "formula": "C32Si37Tb18", "electron_barrier_eV": 1.98, "hole_barrier_eV": 0.93, "interface_energy_J_per_m2": 0.15, "rough_electron_barrier_at_the_opposite_face_eV": 0.93, "k_mesh": [6, 6, 1], "largest_force_eV_per_angstrom": 0.1, "relaxation_settled": true, "thickest_mixed_layer_angstrom": 2.4, "contact_atoms": 18, "contact_atoms_over_3.6_angstrom_from_the_semiconductors": 9, "structure_from_the_learned_potential": {"lattice_angstrom": [[6.153, 0.0, 0.0], [3.077, 5.329, 0.0], [4.388, 2.545, 40.817]], "species": ["Tb", "Tb", "Tb", "Si", "Si", "Tb", "Tb", "Tb", "Si", "Si", "Si", "Si", "C", "C", "C", "C", "Si", "Si", "Si", "Si", "C", "C", "C", "C", "Si", "Si", "Si", "Si", "C", "C", "C", "C", "Si", "Si", "Si", "Si", "C", "C", "C", "C", "Si", "Si", "Si", "Si", "C", "C", "C", "C", "Si", "Si", "Si", "Si", "C", "C", "C", "C", "Si", "Si", "Si", "Si", "C", "C", "C", "C", "Si", "Si", "Si", "Si", "C", "C", "C", "C", "Si", "Si", "Si", "Tb", "Tb", "Tb", "Tb", "Tb", "Tb", "Tb", "Tb", "Tb", "Tb", "Tb", "Tb"], "cartesian_positions_angstrom": [[4.827, 1.02, -17.423], [1.716, 2.768, -17.269], [4.724, 4.494, -16.082], [7.672, 4.69, -15.038], [3.282, 1.624, -15.033], [6.265, 1.828, -14.148], [3.094, 3.558, -12.74], [3.062, -0.024, -12.673], [6.154, 1.781, -10.467], [7.692, 4.444, -10.364], [3.076, 1.774, -10.366], [4.611, 4.443, -10.362], [1.523, 0.9, -9.759], [6.153, 3.541, -9.76], [4.631, 0.9, -9.76], [3.074, 3.552, -9.774], [6.154, 3.553, -7.87], [1.536, 0.892, -7.87], [4.618, 0.891, -7.869], [3.076, 3.554, -7.865], [6.153, 5.331, -7.262], [7.693, 2.667, -7.251], [4.614, 2.667, -7.254], [6.154, -0.001, -7.253], [0.001, 0.0, -5.351], [1.54, 2.666, -5.349], [6.154, 5.33, -5.355], [4.616, 2.665, -5.351], [4.615, 0.888, -4.724], [6.153, 3.554, -4.724], [1.54, 0.888, -4.724], [3.078, 3.553, -4.723], [4.615, 0.888, -2.831], [6.153, 3.553, -2.831], [1.538, 0.888, -2.831], [3.077, 3.553, -2.831], [3.077, 1.776, -2.204], [4.615, 4.441, -2.204], [6.153, 1.776, -2.204], [7.692, 4.441, -2.204], [3.077, 1.776, -0.317], [4.615, 4.441, -0.317], [6.153, 1.776, -0.317], [7.692, 4.441, -0.317], [0.0, 0.0, 0.307], [1.538, 2.664, 0.307], [6.153, 5.329, 0.307], [4.615, 2.664, 0.307], [0.0, 0.0, 2.2], [1.538, 2.664, 2.2], [6.153, 5.329, 2.2], [4.615, 2.664, 2.2], [3.077, 1.776, 2.831], [4.615, 4.441, 2.831], [6.153, 1.776, 2.831], [7.692, 4.441, 2.831], [3.077, 1.768, 4.72], [4.618, 4.441, 4.719], [6.153, 1.775, 4.731], [7.687, 4.442, 4.719], [4.614, 0.885, 5.356], [6.153, 3.554, 5.352], [1.539, 0.884, 5.354], [3.076, 3.549, 5.335], [3.076, 3.546, 7.21], [6.153, 3.595, 7.255], [1.574, 0.863, 7.258], [4.58, 0.864, 7.261], [7.689, 2.661, 7.832], [4.615, 2.664, 7.833], [0.0, -0.008, 7.834], [3.077, -0.001, 7.926], [4.623, 2.71, 9.702], [7.681, 2.682, 9.701], [3.095, 5.261, 9.702], [3.091, 0.02, 10.434], [6.157, 1.759, 11.91], [3.078, 3.529, 11.934], [5.054, -0.005, 14.792], [5.143, 3.599, 14.801], [2.07, 1.723, 14.804], [3.062, -0.007, 17.713], [6.135, 1.77, 17.708], [3.06, 3.549, 17.715], [1.983, 1.752, 20.621], [5.16, 3.515, 20.63], [5.122, 0.058, 20.643]]}, "structure_relaxed_in_r2scan": {"lattice_angstrom": [[6.153, 0.0, 0.0], [3.077, 5.329, 0.0], [4.279, 2.569, 40.343]], "species": ["Tb", "Tb", "Tb", "Si", "Si", "Tb", "Tb", "Tb", "Si", "Si", "Si", "Si", "C", "C", "C", "C", "Si", "Si", "Si", "Si", "C", "C", "C", "C", "Si", "Si", "Si", "Si", "C", "C", "C", "C", "Si", "Si", "Si", "Si", "C", "C", "C", "C", "Si", "Si", "Si", "Si", "C", "C", "C", "C", "Si", "Si", "Si", "Si", "C", "C", "C", "C", "Si", "Si", "Si", "Si", "C", "C", "C", "C", "Si", "Si", "Si", "Si", "C", "C", "C", "C", "Si", "Si", "Si", "Tb", "Tb", "Tb", "Tb", "Tb", "Tb", "Tb", "Tb", "Tb", "Tb", "Tb", "Tb"], "cartesian_positions_angstrom": [[4.882, 1.05, -17.346], [1.782, 2.8, -17.137], [4.805, 4.526, -16.195], [7.735, 4.734, -14.942], [3.36, 1.672, -14.936], [6.356, 1.884, -14.037], [3.176, 3.61, -12.705], [3.191, 0.068, -12.52], [6.14, 1.769, -10.541], [7.716, 4.415, -10.331], [3.068, 1.811, -10.33], [4.641, 4.456, -10.344], [1.525, 0.911, -9.755], [6.166, 3.529, -9.754], [4.613, 0.887, -9.768], [3.107, 3.57, -9.739], [6.155, 3.544, -7.867], [1.533, 0.894, -7.867], [4.609, 0.884, -7.873], [3.085, 3.557, -7.839], [6.148, 5.325, -7.253], [7.698, 2.667, -7.244], [4.617, 2.659, -7.244], [6.15, 0.004, -7.245], [-0.001, 0.002, -5.346], [1.539, 2.665, -5.346], [6.152, 5.328, -5.353], [4.616, 2.662, -5.346], [4.614, 0.887, -4.723], [6.154, 3.552, -4.724], [1.538, 0.888, -4.724], [3.079, 3.553, -4.724], [4.615, 0.888, -2.831], [6.153, 3.553, -2.831], [1.538, 0.888, -2.831], [3.077, 3.553, -2.831], [3.077, 1.776, -2.204], [4.615, 4.441, -2.204], [6.153, 1.776, -2.204], [7.692, 4.441, -2.204], [3.077, 1.776, -0.317], [4.615, 4.441, -0.317], [6.153, 1.776, -0.317], [7.692, 4.441, -0.317], [0.0, 0.0, 0.307], [1.538, 2.664, 0.307], [6.153, 5.329, 0.307], [4.615, 2.664, 0.307], [0.0, 0.0, 2.2], [1.538, 2.664, 2.2], [6.153, 5.329, 2.2], [4.615, 2.664, 2.2], [3.077, 1.776, 2.831], [4.615, 4.441, 2.831], [6.153, 1.776, 2.831], [7.692, 4.441, 2.831], [3.076, 1.771, 4.719], [4.619, 4.444, 4.719], [6.153, 1.778, 4.732], [7.686, 4.444, 4.719], [4.613, 0.888, 5.348], [6.153, 3.556, 5.345], [1.54, 0.887, 5.345], [3.076, 3.553, 5.323], [3.076, 3.554, 7.198], [6.152, 3.598, 7.246], [1.573, 0.868, 7.248], [4.577, 0.869, 7.251], [7.691, 2.667, 7.816], [4.613, 2.669, 7.816], [-0.001, -0.002, 7.817], [3.075, 0.002, 7.924], [4.598, 2.698, 9.674], [7.71, 2.684, 9.672], [3.076, 5.285, 9.676], [3.076, 0.006, 10.458], [6.165, 1.781, 11.857], [3.063, 3.539, 11.873], [5.039, -0.018, 14.727], [5.123, 3.629, 14.744], [2.091, 1.74, 14.744], [3.078, 0.0, 17.557], [6.138, 1.773, 17.558], [3.068, 3.558, 17.654], [1.958, 1.735, 20.391], [5.219, 3.473, 20.441], [5.132, 0.122, 20.458]]}}], "notes_on_the_results": {"notes": ["the chemical potentials given are in the middle of the range that the two crystals allow; the search could add or remove atoms at those, as if from a reservoir, and the interface energy includes what that gained; had the two crystals been their only source, with pure elements left over, the same cells would give about 0.6 J/m², or less if those elements reacted in turn", "in its cell the two crystals have mixed, so the interface isn't abrupt: the barrier there is that of the mixed layer found, and not of the contact's own crystal and face, and the interface energy includes the heat of that reaction, as far as this thin cell and short search let it go"]}, "run_times": ["structure search with the learned potential PET-MAD (87 atoms): 436 s on 16 vCPUs (AMD EPYC).", "r²SCAN relaxation in our DFT code (87 atoms): 116 s on 16 vCPUs (AMD EPYC).", "r²SCAN single point in our DFT code (87 atoms): 178 s on 16 vCPUs (AMD EPYC)."]}